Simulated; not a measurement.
{"formula": "Cs2KF3", "space_group": "Immm", "property": "refractive index and optical absorption", "method": {"name": "r²SCAN by independent particles, moved to HSE06's gap, without excitons, local fields, phonons or spin–orbit coupling", "program": "dft", "known_error": "In our tests on 54 crystals with direct gaps over 1.2 eV, it missed the refractive index measured below the gap by 3% on average, while Abbe numbers were about a quarter too high, and absorption near the edge was often only half the measured."}, "notes": ["The onsets rest on HSE06's gap, which is too narrow in such halides, and leave out excitons, which lower a real edge and so take back part of that error. In our tests on five, that gap lay from 1.5 eV under the measured edge of absorption to 0.3 above it.", "The remaining notes are on the crystal's structure and ground state.", "The gap of a halide in r²SCAN is typically 25 to 35% too narrow, by our tests."], "structure": {"cell": {"a": 4.05, "b": 5.823, "c": 12.39}, "sites": [["Cs", "4i", 0, 0, 0.3318], ["K", "2a", 0, 0, 0], ["F", "2d", 0.5, 0, 0.5], ["F", "4j", 0.5, 0, 0.145]], "relaxed_in": "r²SCAN", "starting_structure": "a calculated one from the Alexandria database"}, "values": {"refractive_index_at_long_wavelengths": 1.49, "electronic_permittivity": 2.23, "refractive_index_at_589_nm": 1.5, "birefringence_at_long_wavelengths": 0.004, "birefringence_at_589_nm": 0.004, "abbe_number": 78, "onset_of_direct_absorption_at_1_per_μm_eV": 7.72, "onset_above_band_gap_eV": 0.32, "onset_of_direct_absorption_at_10_per_μm_eV": 8.44, "direct_absorption_at_589_nm_per_μm": 0, "efficiency_of_an_ideal_solar_cell_0.5_μm_thick_by_direct_absorption_percent": 0.0}, "ground_state": {"method": "r²SCAN", "program": "dft", "energy_above_hull_meV_per_atom": 24, "magnetic_order": "none"}, "notes_on_the_results": {"notes": ["Every transition is moved up by 1.16 eV, which makes the least direct gap 7.40 eV, as in HSE06. That is also its band gap.", "The transition across r²SCAN's least direct gap, at Γ, is forbidden or nearly so: its Kane energy 2|p|²/m is under 0.01 eV. The first transition at that point whose mean Kane energy is 1 eV or more lies 0.20 eV higher.", "Direct absorption that is under 1 per μm, but can still matter in a thick piece, begins at the least direct gap of 7.40 eV.", "Some polarisation reaches 1 per μm at 7.62 eV, and at 7.78 eV all of them do, a spread of 0.16 eV. By axis, it is first reached at 7.78 eV along a, 7.62 eV along b and 7.73 eV along c.", "Up to 14 eV, the mean ε₂, smoothed by 0.1 eV, has a peak of 1.7 at 10.8 eV."]}, "run_times": {"this_property": ["HSE06 single point with band energies (6 atoms, 48 k-points, bands at 3 k-points): 7 s on 16 vCPUs (Intel Xeon).", "r²SCAN single point with independent-particle optics (6 atoms, 135 k-points, 54 bands, k·p interpolation between the k-points): 26 s on 4 vCPUs (Intel Xeon).", "r²SCAN single point with independent-particle optics (6 atoms, 135 k-points, 1 k-point for the optics, 18 empty bands): 9 s on 4 vCPUs (Intel Xeon).", "Together these used 4.2 vCPU-minutes."]}}